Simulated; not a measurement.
{"material": "monolayer HfS₂ on RuO₂(110)", "family": "contacts to monolayer semiconductors", "design": {"channel": "HfS2", "contact": "RuO2", "face": null}, "system": "monolayer HfS₂ on RuO₂(110)", "channel": "HfS₂", "contact": "RuO₂", "contact_structure": "rutile", "contact_face": "(110)", "method": "One unstrained sheet on a slab of the contact, relaxed in r²SCAN+rVV10 by our DFT code, with 0.1 eV of Gaussian smearing, from a structure that the learned potential PET-MAD had chosen and relaxed. The free sheet's HSE06 band edges, with spin–orbit shifts from r²SCAN in VASP, are placed by the electrostatic potential at the sheet's innermost atoms. The values are the cells' weighted mean.", "check_against_measurements": {"summary": "Against published spectra of 18 monolayers on clean conductors (such as those of Bruix et al.), hole barriers were 0.20 eV off (root mean square, and 0.64 at worst), and the change from one channel to another 0.13 eV off, while three monolayer transistors' electron barriers (Xing et al. and Liu et al.) were 0.16 to 0.63 eV under the calculated ones. The change from one contact to another is much less sure: in those spectra it was 0.23 eV off, no better than predicting no change (0.20), and in devices, mostly of thicker flakes that were calculated as one sheet, it was 0.34 eV off against 0.42, a gain that rests on one laboratory's series, with only 5 of 14 large calculated changes measured at half their size or more. One more measured contact gave no result, as its relaxation didn't settle. A later comparison, with one spectrum each of MoSSe, WSSe, PtTe₂, phosphorene, arsenene and PbI₂ (such as that of Sakano et al.), was worse: their hole barriers were 0.38 eV off (0.73 for phosphorene), and a change of channel 0.41 eV, against 0.73 for predicting none. Beyond those, only the dichalcogenides of Mo and W, PtSe₂, InSe and GaSe were compared. The other properties, the metallic compounds and most of the other contacts weren't.", "properties": {"electron barrier": {"bar": "missed, with an error of 0.23 eV in a change of contact in spectra, against 0.20 for predicting no change, though it met the bar in devices and, over all the spectra, for a change of channel", "least_change_taken_as_resolved": "0.45 eV"}, "hole barrier": {"bar": "missed, with an error of 0.23 eV in a change of contact in spectra, against 0.20 for predicting no change, though it met the bar in devices and, over all the spectra, for a change of channel", "least_change_taken_as_resolved": "0.45 eV"}}, "failed": {"a barrier's change between two contacts, against spectra": "an error in a change of 0.23 eV, against a bar of 0.40 and 0.20 for predicting no change, though it beat that against devices"}}, "limits": "This is an ideal, clean and static contact to an undoped sheet, unlike a metal that is evaporated straight onto one. The free sheet's edges are moved rigidly, which leaves out the contact's screening of the gap and the mixing of their states. Barriers read from transistors can be far lower. Only pure Fe, Co and Ni have spin, and no charge density wave is looked for, though a contact's free top layer can relax into one. The sheet can shift one thin slab's work function by up to about 0.3 eV.", "definitions": "The electron barrier is the sheet's conduction edge less the Fermi level, and the hole barrier the Fermi level less its valence edge. The spacing is between the two facing planes of atoms. The work of separation parts the two without letting either relax.", "free_sheet": {"structure": "1T", "lattice_A": [3.633, 3.633], "ionisation_energy_eV": 6.946, "electron_affinity_eV": 4.893}, "values": {"electron_barrier_eV": 0.636, "hole_barrier_eV": 1.417, "work_function_of_slab_underside_eV": 5.498, "vacuum_level_change_on_adding_sheet_eV": 0.024, "rigid_work_of_separation_J_per_m2": 0.329, "spacing_between_outer_planes_A": 2.433}, "cells": [{"contact_thickness": "9 planes", "contact_strains": [0.0133, 0.0068], "area_A2": 80.02, "weight": 0.5, "values": {"electron_barrier_eV": 0.643, "hole_barrier_eV": 1.41, "work_function_of_slab_underside_eV": 5.491, "vacuum_level_change_on_adding_sheet_eV": 0.037, "rigid_work_of_separation_J_per_m2": 0.329, "spacing_between_outer_planes_A": 2.427}, "largest_force_eV_per_A": 0.008, "structure_from_learned_potential": {"cell_A": [[0.0, 6.293, 0.0], [-12.716, -3.146, 0.0], [0.0, 0.0, 27.852]], "symbols": ["Hf", "S", "S", "Hf", "S", "S", "Hf", "S", "S", "Hf", "S", "S", "Hf", "S", "S", "Hf", "S", "S", "Hf", "S", "S", "O", "O", "O", "O", "O", "O", "O", "O", "O", "O", "O", "O", "Ru", "Ru", "Ru", "Ru", "Ru", "Ru", "Ru", "Ru", "O", "O", "O", "O", "O", "O", "O", "O", "O", "O", "O", "O", "O", "O", "O", "O", "Ru", "Ru", "Ru", "Ru", "Ru", "Ru", "Ru", "Ru", "O", "O", "O", "O", "O", "O", "O", "O", "O", "O", "O", "O", "O", "O", "O", "O", "Ru", "Ru", "Ru", "Ru", "Ru", "Ru", "Ru", "Ru", "O", "O", "O", "O"], "positions_A": [[-13.162, 3.713, 19.402], [-13.162, 5.804, 20.849], [-11.338, 4.762, 17.973], [-9.534, 3.713, 19.41], [-9.534, 5.814, 20.839], [-7.728, 4.763, 17.974], [-11.355, 6.856, 19.406], [-11.346, 8.956, 20.837], [-9.532, 7.909, 17.937], [-5.906, 3.713, 19.402], [-5.904, 5.804, 20.849], [-4.077, 4.765, 17.962], [-7.713, 6.856, 19.408], [-7.721, 8.958, 20.838], [-5.886, 7.902, 18.025], [-2.268, 3.709, 19.432], [-2.26, 5.816, 20.852], [-0.464, 4.754, 18.024], [-4.083, 6.856, 19.43], [-4.09, 8.962, 20.852], [-2.271, 7.912, 17.962], [0.001, 0.004, 15.539], [-6.351, -0.007, 15.541], [-0.006, 3.139, 15.541], [-6.359, 3.15, 15.538], [-1.984, 4.718, 14.466], [-8.342, -1.577, 14.47], [-1.983, 1.57, 14.458], [-8.339, 1.569, 14.46], [-10.741, 1.568, 14.461], [-4.381, 4.716, 14.458], [-10.738, -1.578, 14.47], [-4.38, 1.57, 14.467], [-0.005, 4.716, 14.469], [-6.361, -1.576, 14.474], [-0.005, 1.571, 14.475], [-6.361, 1.57, 14.47], [-3.183, -0.003, 14.334], [-9.54, -0.004, 14.337], [-3.182, 3.143, 14.334], [-9.54, 3.141, 14.338], [0.0, 0.0, 13.186], [-6.358, 0.0, 13.186], [0.0, 3.146, 13.186], [-6.358, 3.146, 13.186], [-9.537, 3.146, 12.465], [-3.179, 0.0, 12.465], [-9.537, 0.0, 12.465], [-3.179, 3.146, 12.465], [-11.479, 1.573, 11.251], [-5.121, 4.72, 11.251], [-11.479, -1.573, 11.251], [-5.121, 1.573, 11.251], [-7.595, 1.573, 11.251], [-1.237, 4.72, 11.251], [-7.595, -1.573, 11.251], [-1.237, 1.573, 11.251], [-9.537, 1.573, 11.249], [-3.179, 4.72, 11.249], [-9.537, -1.573, 11.249], [-3.179, 1.573, 11.249], [0.0, 0.0, 11.249], [-6.358, 0.0, 11.249], [0.0, 3.146, 11.249], [-6.358, 3.146, 11.249], [-9.537, 3.146, 10.005], [-3.179, 0.0, 10.005], [-9.537, 0.0, 10.005], [-3.179, 3.146, 10.005], [-6.358, 3.146, 9.343], [0.0, 0.0, 9.343], [-6.358, 0.0, 9.343], [0.0, 3.146, 9.343], [-8.3, 1.573, 8.025], [-1.942, 4.72, 8.025], [-8.3, -1.573, 8.025], [-1.942, 1.573, 8.025], [-4.416, 1.573, 8.025], [-10.774, 1.573, 8.025], [-4.416, 4.72, 8.025], [-10.774, -1.573, 8.025], [-6.358, 1.573, 8.095], [0.0, 4.72, 8.095], [-6.358, -1.573, 8.095], [0.0, 1.573, 8.095], [-9.537, 3.146, 8.095], [-3.179, 0.0, 8.095], [-9.537, 0.0, 8.095], [-3.179, 3.146, 8.095], [-6.358, 3.146, 7.0], [0.0, 0.0, 7.0], [-6.358, 0.0, 7.0], [0.0, 3.146, 7.0]]}, "structure_after_dft": {"cell_A": [[0.0, 6.293, 0.0], [-12.716, -3.146, 0.0], [0.0, 0.0, 27.852]], "symbols": ["Hf", "S", "S", "Hf", "S", "S", "Hf", "S", "S", "Hf", "S", "S", "Hf", "S", "S", "Hf", "S", "S", "Hf", "S", "S", "O", "O", "O", "O", "O", "O", "O", "O", "O", "O", "O", "O", "Ru", "Ru", "Ru", "Ru", "Ru", "Ru", "Ru", "Ru", "O", "O", "O", "O", "O", "O", "O", "O", "O", "O", "O", "O", "O", "O", "O", "O", "Ru", "Ru", "Ru", "Ru", "Ru", "Ru", "Ru", "Ru", "O", "O", "O", "O", "O", "O", "O", "O", "O", "O", "O", "O", "O", "O", "O", "O", "Ru", "Ru", "Ru", "Ru", "Ru", "Ru", "Ru", "Ru", "O", "O", "O", "O"], "positions_A": [[-13.161, 3.707, 19.378], [-13.162, 5.793, 20.83], [-11.338, 4.757, 17.956], [-9.531, 3.714, 19.393], [-9.531, 5.812, 20.826], [-7.724, 4.757, 17.956], [-11.353, 6.853, 19.389], [-11.342, 8.949, 20.822], [-9.531, 7.902, 17.917], [-5.901, 3.707, 19.378], [-5.899, 5.792, 20.829], [-4.073, 4.758, 17.937], [-7.709, 6.853, 19.388], [-7.719, 8.949, 20.822], [-5.884, 7.894, 17.995], [-2.264, 3.71, 19.409], [-2.263, 5.811, 20.835], [-0.46, 4.748, 17.996], [-4.082, 6.856, 19.408], [-4.083, 8.958, 20.835], [-2.272, 7.905, 17.937], [0.005, 0.006, 15.53], [-6.354, -0.004, 15.53], [0.001, 3.143, 15.53], [-6.359, 3.153, 15.529], [-1.97, 4.72, 14.432], [-8.33, -1.573, 14.434], [-1.972, 1.573, 14.425], [-8.329, 1.573, 14.422], [-10.748, 1.574, 14.421], [-4.388, 4.72, 14.424], [-10.747, -1.572, 14.433], [-4.39, 1.574, 14.431], [0.001, 4.72, 14.461], [-6.358, -1.572, 14.47], [-0.004, 1.574, 14.47], [-6.362, 1.574, 14.461], [-3.181, 0.0, 14.317], [-9.538, 0.001, 14.317], [-3.18, 3.147, 14.318], [-9.538, 3.146, 14.318], [0.0, 0.0, 13.173], [-6.358, 0.0, 13.173], [0.0, 3.146, 13.173], [-6.358, 3.146, 13.173], [-9.537, 3.146, 12.454], [-3.179, 0.0, 12.454], [-9.537, 0.0, 12.454], [-3.179, 3.146, 12.454], [-11.479, 1.573, 11.252], [-5.121, 4.72, 11.252], [-11.479, -1.573, 11.252], [-5.121, 1.573, 11.252], [-7.595, 1.573, 11.252], [-1.237, 4.72, 11.252], [-7.595, -1.573, 11.252], [-1.237, 1.573, 11.252], [-9.537, 1.573, 11.252], [-3.179, 4.72, 11.252], [-9.537, -1.573, 11.252], [-3.179, 1.573, 11.252], [0.0, 0.0, 11.252], [-6.358, 0.0, 11.252], [0.0, 3.146, 11.252], [-6.358, 3.146, 11.252], [-9.537, 3.146, 10.013], [-3.179, 0.0, 10.013], [-9.537, 0.0, 10.013], [-3.179, 3.146, 10.013], [-6.358, 3.146, 9.368], [0.0, 0.0, 9.368], [-6.358, 0.0, 9.368], [0.0, 3.146, 9.368], [-8.3, 1.573, 8.052], [-1.942, 4.72, 8.052], [-8.3, -1.573, 8.052], [-1.942, 1.573, 8.052], [-4.416, 1.573, 8.052], [-10.774, 1.573, 8.052], [-4.416, 4.72, 8.052], [-10.774, -1.573, 8.052], [-6.358, 1.573, 8.114], [0.0, 4.72, 8.114], [-6.358, -1.573, 8.114], [0.0, 1.573, 8.114], [-9.537, 3.146, 8.114], [-3.179, 0.0, 8.114], [-9.537, 0.0, 8.114], [-3.179, 3.146, 8.114], [-6.358, 3.146, 7.034], [0.0, 0.0, 7.034], [-6.358, 0.0, 7.034], [0.0, 3.146, 7.034]]}}, {"contact_thickness": "12 planes", "contact_strains": [0.0133, 0.0068], "area_A2": 80.02, "weight": 0.5, "values": {"electron_barrier_eV": 0.63, "hole_barrier_eV": 1.423, "work_function_of_slab_underside_eV": 5.505, "vacuum_level_change_on_adding_sheet_eV": 0.011, "rigid_work_of_separation_J_per_m2": 0.33, "spacing_between_outer_planes_A": 2.439}, "largest_force_eV_per_A": 0.039, "structure_from_learned_potential": {"cell_A": [[0.0, 6.293, 0.0], [-12.716, -3.146, 0.0], [0.0, 0.0, 31.003]], "symbols": ["Hf", "S", "S", "Hf", "S", "S", "Hf", "S", "S", "Hf", "S", "S", "Hf", "S", "S", "Hf", "S", "S", "Hf", "S", "S", "O", "O", "O", "O", "O", "O", "O", "O", "O", "O", "O", "O", "Ru", "Ru", "Ru", "Ru", "Ru", "Ru", "Ru", "Ru", "O", "O", "O", "O", "O", "O", "O", "O", "O", "O", "O", "O", "O", "O", "O", "O", "Ru", "Ru", "Ru", "Ru", "Ru", "Ru", "Ru", "Ru", "O", "O", "O", "O", "O", "O", "O", "O", "O", "O", "O", "O", "O", "O", "O", "O", "Ru", "Ru", "Ru", "Ru", "Ru", "Ru", "Ru", "Ru", "O", "O", "O", "O", "O", "O", "O", "O", "O", "O", "O", "O", "O", "O", "O", "O", "Ru", "Ru", "Ru", "Ru", "Ru", "Ru", "Ru", "Ru", "O", "O", "O", "O"], "positions_A": [[-13.16, 3.714, 22.554], [-13.16, 5.806, 24.0], [-11.336, 4.763, 21.125], [-9.532, 3.714, 22.563], [-9.532, 5.815, 23.991], [-7.726, 4.764, 21.126], [-11.353, 6.857, 22.558], [-11.344, 8.957, 23.989], [-9.53, 7.91, 21.089], [-5.904, 3.715, 22.555], [-5.901, 5.806, 24.001], [-4.076, 4.766, 21.113], [-7.711, 6.857, 22.56], [-7.719, 8.958, 23.991], [-5.885, 7.904, 21.177], [-2.266, 3.711, 22.581], [-2.259, 5.817, 24.002], [-0.461, 4.756, 21.175], [-4.081, 6.858, 22.581], [-4.087, 8.964, 24.003], [-2.269, 7.913, 21.113], [-0.0, 0.004, 18.689], [-6.353, -0.007, 18.691], [-0.006, 3.139, 18.691], [-6.359, 3.151, 18.689], [-1.984, 4.717, 17.618], [-8.343, -1.576, 17.621], [-1.984, 1.57, 17.609], [-8.34, 1.57, 17.611], [-10.741, 1.569, 17.613], [-4.381, 4.716, 17.61], [-10.738, -1.577, 17.622], [-4.381, 1.57, 17.619], [-0.005, 4.716, 17.62], [-6.361, -1.575, 17.626], [-0.005, 1.571, 17.626], [-6.361, 1.57, 17.62], [-3.183, -0.003, 17.485], [-9.541, -0.002, 17.488], [-3.182, 3.143, 17.485], [-9.541, 3.142, 17.489], [0.0, 0.0, 16.335], [-6.358, 0.0, 16.335], [0.0, 3.146, 16.335], [-6.358, 3.146, 16.335], [-9.537, 3.146, 15.617], [-3.179, 0.0, 15.617], [-9.537, 0.0, 15.617], [-3.179, 3.146, 15.617], [-11.479, 1.573, 14.4], [-5.121, 4.72, 14.4], [-11.479, -1.573, 14.4], [-5.121, 1.573, 14.4], [-7.595, 1.573, 14.4], [-1.237, 4.72, 14.4], [-7.595, -1.573, 14.4], [-1.237, 1.573, 14.4], [-9.537, 1.573, 14.406], [-3.179, 4.72, 14.406], [-9.537, -1.573, 14.406], [-3.179, 1.573, 14.406], [0.0, 0.0, 14.406], [-6.358, 0.0, 14.406], [0.0, 3.146, 14.406], [-6.358, 3.146, 14.406], [-9.537, 3.146, 13.188], [-3.179, 0.0, 13.188], [-9.537, 0.0, 13.188], [-3.179, 3.146, 13.188], [-6.358, 3.146, 12.464], [0.0, 0.0, 12.464], [-6.358, 0.0, 12.464], [0.0, 3.146, 12.464], [-8.3, 1.573, 11.253], [-1.942, 4.72, 11.253], [-8.3, -1.573, 11.253], [-1.942, 1.573, 11.253], [-4.416, 1.573, 11.253], [-10.774, 1.573, 11.253], [-4.416, 4.72, 11.253], [-10.774, -1.573, 11.253], [-6.358, 1.573, 11.245], [0.0, 4.72, 11.245], [-6.358, -1.573, 11.245], [0.0, 1.573, 11.245], [-9.537, 3.146, 11.245], [-3.179, 0.0, 11.245], [-9.537, 0.0, 11.245], [-3.179, 3.146, 11.245], [-6.358, 3.146, 10.008], [0.0, 0.0, 10.008], [-6.358, 0.0, 10.008], [0.0, 3.146, 10.008], [-3.179, 3.146, 9.342], [-9.537, 3.146, 9.342], [-3.179, 0.0, 9.342], [-9.537, 0.0, 9.342], [-5.121, 1.573, 8.026], [-11.479, 1.573, 8.026], [-5.121, 4.72, 8.026], [-11.479, -1.573, 8.026], [-1.237, 1.573, 8.026], [-7.595, 1.573, 8.026], [-1.237, 4.72, 8.026], [-7.595, -1.573, 8.026], [-3.179, 1.573, 8.097], [-9.537, 1.573, 8.097], [-3.179, 4.72, 8.097], [-9.537, -1.573, 8.097], [-6.358, 3.146, 8.097], [0.0, 0.0, 8.097], [-6.358, 0.0, 8.097], [0.0, 3.146, 8.097], [-3.179, 3.146, 7.0], [-9.537, 3.146, 7.0], [-3.179, 0.0, 7.0], [-9.537, 0.0, 7.0]]}, "structure_after_dft": {"cell_A": [[0.0, 6.293, 0.0], [-12.716, -3.146, 0.0], [0.0, 0.0, 31.003]], "symbols": ["Hf", "S", "S", "Hf", "S", "S", "Hf", "S", "S", "Hf", "S", "S", "Hf", "S", "S", "Hf", "S", "S", "Hf", "S", "S", "O", "O", "O", "O", "O", "O", "O", "O", "O", "O", "O", "O", "Ru", "Ru", "Ru", "Ru", "Ru", "Ru", "Ru", "Ru", "O", "O", "O", "O", "O", "O", "O", "O", "O", "O", "O", "O", "O", "O", "O", "O", "Ru", "Ru", "Ru", "Ru", "Ru", "Ru", "Ru", "Ru", "O", "O", "O", "O", "O", "O", "O", "O", "O", "O", "O", "O", "O", "O", "O", "O", "Ru", "Ru", "Ru", "Ru", "Ru", "Ru", "Ru", "Ru", "O", "O", "O", "O", "O", "O", "O", "O", "O", "O", "O", "O", "O", "O", "O", "O", "Ru", "Ru", "Ru", "Ru", "Ru", "Ru", "Ru", "Ru", "O", "O", "O", "O"], "positions_A": [[-13.158, 3.71, 22.532], [-13.159, 5.798, 23.982], [-11.336, 4.762, 21.107], [-9.528, 3.719, 22.545], [-9.528, 5.817, 23.979], [-7.72, 4.762, 21.108], [-11.35, 6.858, 22.541], [-11.339, 8.955, 23.975], [-9.528, 7.907, 21.07], [-5.898, 3.71, 22.533], [-5.897, 5.798, 23.983], [-4.072, 4.764, 21.091], [-7.706, 6.858, 22.541], [-7.718, 8.955, 23.976], [-5.882, 7.9, 21.146], [-2.26, 3.715, 22.561], [-2.261, 5.817, 23.988], [-0.458, 4.754, 21.146], [-4.08, 6.861, 22.561], [-4.079, 8.963, 23.989], [-2.269, 7.91, 21.091], [0.005, 0.006, 18.669], [-6.354, -0.003, 18.67], [-0.0, 3.144, 18.67], [-6.358, 3.152, 18.668], [-1.973, 4.721, 17.577], [-8.333, -1.572, 17.581], [-1.975, 1.574, 17.571], [-8.332, 1.574, 17.568], [-10.746, 1.573, 17.567], [-4.387, 4.72, 17.57], [-10.744, -1.573, 17.58], [-4.388, 1.574, 17.576], [-0.0, 4.72, 17.6], [-6.358, -1.572, 17.609], [-0.004, 1.575, 17.61], [-6.363, 1.574, 17.6], [-3.181, 0.0, 17.46], [-9.539, 0.001, 17.459], [-3.181, 3.147, 17.46], [-9.539, 3.146, 17.46], [0.0, 0.0, 16.313], [-6.358, 0.0, 16.313], [0.0, 3.146, 16.313], [-6.358, 3.146, 16.313], [-9.537, 3.146, 15.599], [-3.179, 0.0, 15.599], [-9.537, 0.0, 15.599], [-3.179, 3.146, 15.599], [-11.479, 1.573, 14.401], [-5.121, 4.72, 14.401], [-11.479, -1.573, 14.401], [-5.121, 1.573, 14.401], [-7.595, 1.573, 14.401], [-1.237, 4.72, 14.401], [-7.595, -1.573, 14.401], [-1.237, 1.573, 14.401], [-9.537, 1.573, 14.398], [-3.179, 4.72, 14.398], [-9.537, -1.573, 14.398], [-3.179, 1.573, 14.398], [0.0, 0.0, 14.398], [-6.358, 0.0, 14.398], [0.0, 3.146, 14.398], [-6.358, 3.146, 14.398], [-9.537, 3.146, 13.178], [-3.179, 0.0, 13.178], [-9.537, 0.0, 13.178], [-3.179, 3.146, 13.178], [-6.358, 3.146, 12.471], [0.0, 0.0, 12.471], [-6.358, 0.0, 12.471], [0.0, 3.146, 12.471], [-8.3, 1.573, 11.25], [-1.942, 4.72, 11.25], [-8.3, -1.573, 11.25], [-1.942, 1.573, 11.25], [-4.416, 1.573, 11.25], [-10.774, 1.573, 11.25], [-4.416, 4.72, 11.25], [-10.774, -1.573, 11.25], [-6.358, 1.573, 11.249], [0.0, 4.72, 11.249], [-6.358, -1.573, 11.249], [0.0, 1.573, 11.249], [-9.537, 3.146, 11.249], [-3.179, 0.0, 11.249], [-9.537, 0.0, 11.249], [-3.179, 3.146, 11.249], [-6.358, 3.146, 10.013], [0.0, 0.0, 10.013], [-6.358, 0.0, 10.013], [0.0, 3.146, 10.013], [-3.179, 3.146, 9.367], [-9.537, 3.146, 9.367], [-3.179, 0.0, 9.367], [-9.537, 0.0, 9.367], [-5.121, 1.573, 8.049], [-11.479, 1.573, 8.049], [-5.121, 4.72, 8.049], [-11.479, -1.573, 8.049], [-1.237, 1.573, 8.049], [-7.595, 1.573, 8.049], [-1.237, 4.72, 8.049], [-7.595, -1.573, 8.049], [-3.179, 1.573, 8.117], [-9.537, 1.573, 8.117], [-3.179, 4.72, 8.117], [-9.537, -1.573, 8.117], [-6.358, 3.146, 8.117], [0.0, 0.0, 8.117], [-6.358, 0.0, 8.117], [0.0, 3.146, 8.117], [-3.179, 3.146, 7.034], [-9.537, 3.146, 7.034], [-3.179, 0.0, 7.034], [-9.537, 0.0, 7.034]]}}], "run_times": ["starting structure from the learned potential PET-MAD, 2 runs (93 to 117 atoms): 65 to 67 s each on 16 vCPUs (Intel Xeon).", "r²SCAN+rVV10 relaxation in our DFT code (93 atoms): 327 s on 16 vCPUs (AMD EPYC).", "r²SCAN+rVV10 single point in our DFT code, 2 runs (93 to 117 atoms): 85 to 176 s each on 60 vCPUs (AMD EPYC).", "r²SCAN+rVV10 single points on the whole and its two parts in our DFT code (93 atoms): 182 s on 16 vCPUs (AMD EPYC).", "r²SCAN+rVV10 relaxation in our DFT code (117 atoms): 159 s on 60 vCPUs (AMD EPYC).", "r²SCAN+rVV10 single points on the whole and its two parts in our DFT code (117 atoms): 126 s on 60 vCPUs (AMD EPYC)."]}